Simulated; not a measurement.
{"formula": "BeP2", "space_group": "C2/c", "property": "effective masses", "method": {"name": "r²SCAN without spin–orbit coupling or phonons, as the bare bands' conductivity masses, averaged over each edge's carriers at 300 K", "program": "The DFT code and BoltzTraP2 26.3.1", "known_error": "In our tests against HSE06 with spin–orbit coupling, r²SCAN's mean masses were 8% off for the electrons of 12 semiconductors and 13% off for the holes of nine, which were mostly too light."}, "notes": ["A carrier's mass is the harmonic mean over directions.", "The distance to the next band is the least at one k-point, among the states within 0.1 eV of the edge.", "Coordinates of k are in the reciprocal axes of the conventional cell."], "values": {"electron_mass_mₑ": 0.47, "electron_masses_by_direction_mₑ": {"at 3° from the normal to the ab plane": 0.39, "along b": 0.49, "at 3° from a": 0.56}, "electron_density_of_states_mass_mₑ": 1.3, "effective_density_of_conduction_states_at_300_K_per_cm3": 3.9e+19, "conduction_bottom_at": "near k = (0.33, 0, 0.42)", "distance_to_the_next_conduction_band_eV": 0.06, "hole_mass_mₑ": 0.38, "hole_masses_by_direction_mₑ": {"along b": 0.35, "at 3° from a": 0.35, "at 3° from the normal to the ab plane": 0.43}, "hole_density_of_states_mass_mₑ": 0.93, "effective_density_of_valence_states_at_300_K_per_cm3": 2.2e+19, "valence_top_at": "Γ", "distance_to_the_next_valence_band_eV": 0.0}, "structure": {"cell": {"a": 10.04, "b": 10.04, "c": 7.923, "beta": 108.42}, "sites": [["Be", "8f", 0.0835, 0.1865, 0.0766], ["Be", "8f", 0.1703, 0.4394, 0.4268], ["P", "4e", 0, 0.0669, 0.25], ["P", "4e", 0, 0.5578, 0.25], ["P", "8f", 0.0807, 0.312, 0.5796], ["P", "8f", 0.166, 0.064, 0.9159], ["P", "8f", 0.2463, 0.3122, 0.2531]], "relaxed_in": "r²SCAN", "starting_structure": "a calculated one from the Materials Project"}, "ground_state": {"method": "r²SCAN", "program": "dft", "energy_above_hull_meV_per_atom": 0, "magnetic_order": "none"}, "notes_on_the_results": {"notes": ["Two bands meet at the valence top.", "The remaining notes are on the crystal's structure and ground state.", "At its size, the gap in r²SCAN is typically 20 to 40% too narrow, by our tests, and can be under half the real one."]}, "run_times": {"this_property": ["r²SCAN single point with band energies, 6 runs (24 atoms, 32 k-points): from 7 s (bands at 47 k-points) to 38 s (bands at 320 k-points) on 16 vCPUs, summing to 2.7 min.", "r²SCAN single point with band energies (24 atoms, 32 k-points, bands at 1 k-point): 12 s on 4 vCPUs (Intel Xeon).", "BoltzTraP2, band interpolation and Boltzmann transport (24 atoms, 7 bands, 819 irreducible k-points): 27 s on 4 vCPUs (AMD EPYC).", "Together these used 46 vCPU-minutes."]}}